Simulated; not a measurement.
{"formula": "FeTi3V2(PO4)6", "space_group": "R3", "property": "orbital make-up of the electronic states", "method": {"name": "r²SCAN+U (U = 2.5 eV on Fe, 1.4 eV on Ti and 1 eV on V), with Löwdin's projections of the states", "program": "our DFT code", "known_error": "In our tests on eleven compounds of Cr to Ni, VASP's U, which acts on other orbitals than our DFT code's, gave the d states 1 to 9 points more of the valence edge, in one made the lowest empty state another band's, and moved the d states' centre up by up to 0.4 eV and the anion's p down by up to 0.6 in the five where those were compared, while another choice of orbitals often changes a share by 10 to 60% of itself."}, "notes": ["Our DFT code projects the states on free atoms' orbitals, made orthogonal by Löwdin's method, and our own script averages over energy, so counts and shares are approximate.", "A shell's centre is the mean energy of the middle 80% of its filled states, over all its element's atoms, and its marks are the means around their 10% and 90% points. Its count includes its share of the bonds, so a formally empty shell has one too.", "What a shell has below the lowest energy that is counted, as in the 2s bands of N, O and F, is left out, so its count can be short.", "Energies are from the valence-band top, and states are counted down to −12 eV. A shell may have gaps between its marks, so its centre is a mean and needn't be a level. Weight in a distant band can pull a mark far out, and the centre too.", "The U lowers the filled states of the shell that it acts on and raises the empty ones, so these figures depend on its size.", "The shares of the highest filled and the lowest empty state are means over any states that are degenerate with them. Those within 0.3 eV can differ, since a flatter band nearby can outweigh that state.", "The rest of the states lies in shells that aren't named, such as most elements' outer s, or in no orbital, as between the atoms. Most metals' empty p shells aren't projected on, so their neighbours' counts and shares take in part of that weight.", "The remaining notes are on the crystal's structure and ground state.", "In our tests on oxides, the gap in r²SCAN with a U missed measured ones by 0.5 eV on average, and was about as often too wide as too narrow.", "r²SCAN+U can choose the wrong magnetic order, or give one to a crystal that really has none."], "caution": "The crystal's structure or ground state is in some doubt; see the notes after the results.", "values": {"filled_shells": {"Fe 3d": {"electrons_per_atom": 6.1, "centre_eV": -3.44, "lower_mark_eV": -6.8, "upper_mark_eV": -0.4}, "Ti 3d": {"electrons_per_atom": 1.9, "centre_eV": -6.49, "lower_mark_eV": -9.8, "upper_mark_eV": -3.4}, "V 3d": {"electrons_per_atom": 3.4, "centre_eV": -1.2, "lower_mark_eV": -6.1, "upper_mark_eV": -0.4}, "P 3p": {"electrons_per_atom": 1.0, "centre_eV": -7.81, "lower_mark_eV": -9.0, "upper_mark_eV": -4.9}, "O 2p": {"electrons_per_atom": 5.0, "centre_eV": -5.58, "lower_mark_eV": -9.2, "upper_mark_eV": -3.1}}, "shares_within_0.3_eV_of_the_valence_band_top_percent": {"Fe 3d": 88, "Ti 3d": 4, "O 2p": 4, "V 3d": 1, "the rest": 3}, "shares_within_0.3_eV_of_the_conduction_band_bottom_percent": {"Ti 3d": 81, "O 2p": 10, "V 3d": 2, "P 3p": 2, "Fe 3d": 1, "the rest": 4}, "shares_of_the_highest_filled_state_percent": {"Fe 3d": 88, "O 2p": 4, "Ti 3d": 4, "V 3d": 1, "the rest": 3}, "shares_of_the_lowest_empty_state_percent": {"Ti 3d": 80, "V 3d": 7, "O 2p": 7, "P 3p": 1, "the rest": 4}, "other_spins_edge_below_the_valence_band_top_eV": 0.36, "other_spins_edge_above_the_conduction_band_bottom_eV": 0.13, "top_and_bottom_have_opposite_spins": true}, "structure": {"cell": {"a": 8.609, "c": 20.574}, "sites": [["Fe", "3a", 0, 0, -0.0002], ["Ti", "3a", 0, 0, 0.2108], ["Ti", "3a", 0, 0, 0.5025], ["Ti", "3a", 0, 0, 0.715], ["V", "3a", 0, 0, 0.3583], ["V", "3a", 0, 0, 0.8587], ["P", "9b", 0.0372, 0.3701, 0.7716], ["P", "9b", 0.0432, 0.6718, 0.2738], ["O", "9b", -0.0017, 0.8082, 0.6687], ["O", "9b", 0.0043, 0.1904, 0.1651], ["O", "9b", 0.0204, 0.1831, 0.7818], ["O", "9b", 0.0195, 0.838, 0.2807], ["O", "9b", 0.1234, 0.4574, 0.7092], ["O", "9b", 0.1644, 0.6973, 0.2154], ["O", "9b", 0.1627, 0.6941, 0.5954], ["O", "9b", 0.1624, 0.4906, 0.1037]], "relaxed_in": "r²SCAN+U (U = 2.5 eV on Fe, 1.4 eV on Ti and 1 eV on V)", "starting_structure": "a calculated one from the Materials Project"}, "ground_state": {"method": "r²SCAN+U", "program": "our DFT code", "energy_above_hull_meV_per_atom": 24, "magnetic_order": "ferromagnetic", "kind_of_order_is_decided_in_this_method": false}, "notes_on_the_results": {"notes": ["The remaining notes are on the crystal's structure and ground state.", "The magnetic order is undecided, since the lowest states are too close to rank with confidence.", "The electrons with a U may settle in several states, and this is the lowest that a search found in this cell."]}, "run_times": {"this_property": ["Our DFT code, r²SCAN+U single point with density of states (36 atoms, 4×4×4 k-mesh, 8×8×8 k-mesh for the density of states, spin-polarised): 4.2 min on 16 vCPUs (AMD EPYC)."]}}